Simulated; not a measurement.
{"formula": "ZnC4O4·2H2O", "space_group": "C2/c", "property": "Seebeck coefficient against doping and temperature", "of": {"carriers": "holes"}, "method": {"name": "Boltzmann equation at a constant relaxation time, on HSE06's bands with spin–orbit coupling", "program": "The DFT code and BoltzTraP2 26.3.1", "known_error": "In our only tests with gaps over 1 eV in r²SCAN, on three oxides and TiCoSb, whose gaps reach 2.2 eV, it fell short of all 14 measured coefficients, typically by a third. Our tests had bands that were fitted to HSE06's levels at fewer k-points."}, "notes": ["Each mass is that of one parabolic band with as many holes and the same conductivity or Seebeck coefficient.", "The values without an axis are for grains of all orientations side by side. In so low a symmetry the axes are the conductivity's principal ones, which are found anew at each doping and temperature.", "While one sign of carrier conducts, the coefficient depends on how the relaxation time changes with energy, and not on its length. The second set of values has scattering in proportion to the density of states, which in doped crystals missed measurements by more, nearly always falling short, and sometimes had the wrong sign.", "Doping only moves the Fermi level in the static crystal's bands, which is crude at 10²¹ per cm³. Phonon drag and polarons are left out, and whether the crystal can be so doped or so heated isn't calculated.", "The remaining notes are on the crystal's structure and ground state.", "The gap in r²SCAN is typically 20 to 30% too narrow, by our tests."], "caution": "Some of these results are doubtful; see the notes after them.", "values": {"net_doping_per_cm3": [1e+18, 1e+19, 1e+20, 1e+21], "seebeck_coefficient_microvolt_per_K": {"300 K": [751, 552, 354, 152], "600 K": [803, 604, 406, 208], "900 K": [836, 638, 440, 242]}, "seebeck_coefficient_with_scattering_by_density_of_states_microvolt_per_K": {"300 K": [715, 517, 320, 132], "600 K": [793, 595, 397, 203], "900 K": [833, 635, 437, 240]}, "seebeck_coefficient_by_axis_microvolt_per_K": {"best conducting": {"300 K": [752, 554, 355, 152], "600 K": [800, 602, 404, 204], "900 K": [831, 633, 434, 236]}, "second": {"300 K": [739, 540, 342, 138], "600 K": [822, 624, 426, 229], "900 K": [855, 656, 458, 260]}, "third": {"300 K": [756, 557, 360, 168], "600 K": [795, 596, 398, 201], "900 K": [844, 645, 447, 252]}}, "conductivity_over_relaxation_time_1e18_per_ohm_m_s": {"300 K": [0.0039, 0.039, 0.38, 3.4], "600 K": [0.0024, 0.024, 0.24, 2.2], "900 K": [0.0018, 0.018, 0.18, 1.7]}, "conductivity_over_relaxation_time_by_axis_1e18_per_ohm_m_s": {"best conducting": {"300 K": [0.0085, 0.085, 0.84, 7.5], "600 K": [0.0053, 0.053, 0.52, 4.8], "900 K": [0.0039, 0.039, 0.39, 3.6]}, "second": {"300 K": [0.0016, 0.016, 0.16, 1.4], "600 K": [0.001, 0.01, 0.1, 0.94], "900 K": [0.00082, 0.0082, 0.082, 0.79]}, "third": {"300 K": [0.0014, 0.014, 0.14, 1.3], "600 K": [0.00092, 0.0092, 0.091, 0.82], "900 K": [0.00069, 0.0069, 0.068, 0.64]}}, "fermi_level_below_the_valence_band_top_eV": {"300 K": [-0.17, -0.11, -0.05, 0.02], "600 K": [-0.4, -0.28, -0.16, -0.03], "900 K": [-0.64, -0.46, -0.28, -0.09]}, "conductivity_mass_in_electron_masses": {"300 K": [7.3, 7.3, 7.4, 8.3], "600 K": [12, 12, 12, 13], "900 K": [16, 16, 16, 17]}, "seebeck_mass_in_electron_masses": {"300 K": [7.3, 7.3, 7.2, 6.2], "600 K": [5.5, 5.5, 5.4, 5.1], "900 K": [4.7, 4.7, 4.7, 4.6]}, "highest_power_factor_over_relaxation_time_1e10_W_per_m_K2_s": {"300 K": 8.4, "600 K": 9.4, "900 K": 9.8}, "doping_at_that_power_factor_per_cm3": {"300 K": 6e+20, "600 K": 1e+21, "900 K": 1e+21}, "seebeck_coefficient_at_that_power_factor_microvolt_per_K": {"300 K": 194, "600 K": 208, "900 K": 242}, "gap_of_these_bands_eV": 5.47}, "structure": {"cell": {"a": 13.133, "b": 7.17, "c": 7.753, "beta": 123.65}, "sites": [["Zn", "4c", 0.25, 0.25, 0], ["H", "8f", 0.0268, 0.1862, 0.941], ["H", "8f", 0.1388, 0.0782, 0.1329], ["C", "8f", 0.0417, 0.3716, 0.3401], ["C", "8f", 0.1397, 0.3817, 0.5564], ["O", "8f", 0.1068, 0.1293, 0.9952], ["O", "8f", 0.1257, 0.2876, 0.6797], ["O", "8f", 0.2301, 0.4824, 0.6057]], "relaxed_in": "r²SCAN", "starting_structure": "a measured one from the Crystallography Open Database"}, "ground_state": {"method": "r²SCAN", "program": "dft", "energy_above_hull_meV_per_atom": 222, "magnetic_order": "none"}, "notes_on_the_results": {"notes": ["The holes are so heavy that they may hop rather than move in bands, which the calculation assumes.", "HSE06's levels were calculated at every k-point. A rough fit to them, from r²SCAN's bands, served only to choose the first of those k-points.", "The bands have a gap of 5.47 eV, against a gap of 4.21 eV in r²SCAN with spin–orbit coupling.", "Within 0.3 eV of their top, the valence bands have maxima at Γ (one valley), at a point near k = (0, 0.36, 0.5) (2 valleys, 0.10 eV lower), at a point near k = (0, 0.69, 0) (2 valleys, 0.12 eV lower), at a point near k = (0.43, 0.01, 0.2) (2 valleys, 0.17 eV lower) and further off at other points. Here k is in the reciprocal axes of the conventional cell. Valleys with a barrier of under 15 meV between them count as one. Where two bands cross, the interpolation can make the crossing look like a valley.", "The sums count the calculated bands' states within 1.2 eV of the band edges, with BoltzTraP2's limit on the Fermi function's argument (fd._FD_XMAX) set to 60. For the second set, our script finds the mean squared velocity at each energy in bins of 0.005 meV, on up to eight randomly shifted k-meshes.", "BoltzTraP2 interpolated the bands from 127 k-points that symmetry leaves distinct, and misses further points near the edges by about 2 meV. As a check, the sums were repeated with those further points in the interpolation, with other random shifts. That changes the given tables of Seebeck coefficients and conductivities by 7% or less, with a coefficient's size taken as at least 86 μV/K and at most 500.", "The highest power factor is sought among the dopings of 10¹⁷ to 10²¹ per cm³ that give the coefficient the carriers' own sign, and leave the Fermi level within 0.5 eV of the gap. At 600 and 900 K it is still rising at one of those limits."]}, "run_times": {"this_property": ["r²SCAN+SOC single point with band energies, 5 runs (30 atoms, 36 k-points): from 14 s (bands at 40 k-points) to 55 s (bands at 33 k-points) on 16 vCPUs, summing to 2.2 min.", "Gaussian-process model of a hybrid's correction to the bands, 4 runs: 1 to 3 s each on 4 vCPUs (Intel Xeon), summing to 7 s.", "HSE06+SOC single point with band energies, 3 runs (30 atoms, 16 k-points, light settings): from 69 s (bands at 12 k-points) to 82 s (bands at 18 k-points) on 16 vCPUs (AMD EPYC), summing to 3.7 min.", "HSE06+SOC single point with band energies, 2 runs (30 atoms, 16 k-points, bands at 96 k-points, light settings): 32 to 36 min each on 16 vCPUs (Intel Xeon).", "BoltzTraP2, band interpolation and Boltzmann transport, 2 runs (30 atoms, 16 bands): 25 s (127 irreducible k-points) and 27 s (167 irreducible k-points) on 4 vCPUs (AMD EPYC).", "BoltzTraP2, band interpolation and search for valleys (30 atoms, 16 bands, 127 irreducible k-points): 2 s on 4 vCPUs (AMD EPYC).", "Together these used 20 vCPU-hours."]}}